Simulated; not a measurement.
{"formula": "YCu4Ge2", "space_group": "P4_2/mnm", "property": "optical response and colour of a metal", "method": {"name": "r²SCAN", "program": "dft", "known_error": "In our tests on 21 metals, its reflectance near 633 nm missed the measured one by 4 percentage points in the median, but by 19 to 28 in copper, TiN and AuAl₂, and in an earlier test by 38 in VN."}, "notes": ["The spectrum is that of independent particles, without local fields or spin–orbit coupling. The free electrons' damping isn't calculated, but taken as 0.1 eV. The transitions between bands are smeared by 0.1 eV, and their lifetimes, which would smooth peaks and dips, are left out.", "A reflectance is a flat surface's at normal incidence, and the colour is that of its mirror reflection in daylight. They and ε are means over polarisations. The film is free-standing and has that mean ε, and the sunlight is AM1.5G. The sphere is far smaller than the wavelength, and a value for a range is a mean over photon energy.", "r²SCAN puts the filled d bands of Cu too high, so any transitions from them begin too low, in a true metal by some tenths of an eV.", "The lowest plasmon is taken as the first energy at which ε₁ rises through zero with an ε₂ under 2, or under 5 if that zero is sharp. The strongest peak of energy loss can lie far higher. Over 8 eV ε₁ often grazes zero, so the plasmon can be many eV wide, and another zero could have counted. Its energy hasn't been tested against measurement."], "structure": {"cell": {"a": 7.351, "c": 3.908}, "sites": [["Y", "2a", 0, 0, 0], ["Cu", "8i", 0.1512, 0.5901, 0], ["Ge", "4f", 0.284, 0.284, 0]], "relaxed_in": "r²SCAN", "starting_structure": "a calculated one from the Alexandria database"}, "values": {"unscreened_plasma_energy_of_free_electrons_eV": 4.0, "least_unscreened_plasma_energy_over_polarisations_eV": 3.31, "polarisation_of_plasmon_and_onset": "along c", "lowest_plasmon_eV": 16.16, "interband_onset_eV": null, "reflectance_percent": {"450 nm": 48, "550 nm": 52, "633 nm": 51, "650 nm": 52}, "permittivity_at_633_nm": {"ε1": -1.3, "ε2": 16}, "interband_ε2": {"0.5 eV": 65, "0.75 eV": 50, "1 eV": 35, "1.25 eV": 30, "1.5 eV": 23, "2 eV": 16, "3 eV": 11, "5 eV": 8.7}, "plasmonic_quality_−ε1/ε2_at_633_nm": 0.08, "colour_CIELAB": {"L*": 77, "a*": -1, "b*": 4, "C*": 4}, "sunlight_absorbed_by_an_opaque_piece_percent": 40, "daylight_through_a_10_nm_film_percent": 29, "width_of_hyperbolic_range_eV": 0.0, "absorption_of_a_small_sphere_in_water_um2_per_um3": {"400 to 700 nm": 19, "700 to 1350 nm": 5.6}, "mean_interband_ε2_from_800_to_2500_nm": 39}, "ground_state": {"method": "r²SCAN", "program": "dft", "energy_above_hull_meV_per_atom": 42, "magnetic_order": "none"}, "notes_on_the_results": {"notes": ["The free electrons' plasma energy is 4.00 eV (3.3 across c and 5.1 along c). The plasmon is given for light polarised along c, where the crystal conducts best. That polarisation's ε₁ first rises through zero at 2.99 eV, but with an ε₂ of 9.6 that is too damped to count as a plasmon. The lowest zero that is sharp, or has little loss, is the plasmon at 16.16 eV.", "For light polarised along c, the ε₂ of the transitions between bands is already over 1 at 0.3 eV, the lowest energy that is looked at, so no onset is given. A clear window, in which it stays under 1 just above the plasmon, is looked for only where the plasmon lies under 5 eV.", "At 633 nm, depending on the polarisation, it reflects 53% across c and 49% along c, a contrast of 4 points.", "The absorption of a small sphere of it in water has no strong, clear peak between 0.5 and 5 eV, but rises to 59 μm² per μm³ by 5 eV. The sphere's plasmon needs ε₁ near −3.5 and a small ε₂.", "From 2.99 eV to 4.01 eV, ε₁ is negative for one polarisation and positive for another, and that is the widest of several such stretches. But to count as hyperbolic it has to be larger in size than ε₂ in both, and no such range is 0.05 eV wide. Within that stretch it comes nearest at 3.53 eV, where ε is −1.2 + 10i across c and 1.1 + 8.8i along c."]}, "run_times": {"this_property": ["r²SCAN single point with independent-particle optics (14 atoms, 300 k-points, 150-point k-mesh for the optics, 191 bands, k·p interpolation between the k-points): 1.8 min on 4 vCPUs (AMD EPYC)."]}}